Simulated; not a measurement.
{"formula": "BaRh2Sn2", "space_group": "P2_1/c", "property": "orbital make-up of the electronic states", "method": {"name": "r²SCAN, with Löwdin's projections of the states", "program": "our DFT code", "known_error": "In our tests on 61 crystals, our DFT code and VASP agreed within 0.05 eV on a centre and 1 point on a share nine times in ten, but another choice of orbitals often changes a share by 10 to 60% of itself, and typically moves a centre by 0.1 eV, or by 0.3 for an early metal's d and 0.7 for a metal's p."}, "notes": ["Our DFT code projects the states on free atoms' orbitals, made orthogonal by Löwdin's method, and our own script averages over energy, so counts and shares are approximate.", "A shell's centre is the mean energy of the middle 80% of its filled states, over all its element's atoms, and its marks are the means around their 10% and 90% points. Its count includes its share of the bonds, so a formally empty shell has one too.", "Energies are from the Fermi level, and states are counted down to −12 eV, or −17 for Ba 5p, Sn 5s and Sn 5p. A shell may have gaps between its marks, so its centre is a mean and needn't be a level. Weight in a distant band can pull a mark far out, and the centre too.", "Densities of states are of both spins, and are converged to about 5%, except beside narrow peaks and in dips. Those at the Fermi level are averaged over about 0.1 eV, so beside a steep edge they take in its tail.", "The rest of the states lies in shells that aren't named, such as most elements' outer s, or in no orbital, as between the atoms. Most metals' empty p shells aren't projected on, so their neighbours' counts and shares take in part of that weight.", "The empty d shell of Ba is projected on for the shares, and not for the counts.", "The d shell of Ba is wide enough to take in part of the neighbours' states, so its weight at the Fermi level can be too high.", "These states are calculated without spin–orbit coupling, which would split Ba 5p and Sn 5p."], "values": {"filled_shells": {"Ba 5p": {"electrons_per_atom": 6.0, "centre_eV": -13.82, "lower_mark_eV": -14.0, "upper_mark_eV": -13.6}, "Rh 4d": {"electrons_per_atom": 8.6, "centre_eV": -2.29, "lower_mark_eV": -3.9, "upper_mark_eV": -1.1}, "Sn 5s": {"electrons_per_atom": 1.5, "centre_eV": -7.67, "lower_mark_eV": -8.8, "upper_mark_eV": -4.0}, "Sn 5p": {"electrons_per_atom": 2.8, "centre_eV": -2.78, "lower_mark_eV": -5.1, "upper_mark_eV": -0.6}}, "states_at_the_fermi_level_per_eV_per_atom": 0.44, "mean_states_per_eV_per_atom_in_ranges_from_the_fermi_level": {"−1.5 to 0 eV": 0.66, "−0.3 to 0 eV": 0.46, "0 to 0.3 eV": 0.38, "0 to 1.5 eV": 0.54}, "shares_at_the_fermi_level_percent": {"Rh 4d": 39, "Sn 5p": 33, "Ba 5d": 16, "Sn 5s": 3, "the rest": 9}, "states_at_the_fermi_level_per_eV_per_atom_of_its_element": {"Ba 5d": 0.36, "Rh 4d": 0.43, "Sn 5s": 0.037, "Sn 5p": 0.36}}, "structure": {"cell": {"a": 9.016, "b": 6.7, "c": 8.512, "beta": 96.54}, "sites": [["Ba", "4e", 0.2318, 0.1046, 0.4945], ["Rh", "4e", 0.1557, 0.662, 0.6627], ["Rh", "4e", 0.3651, 0.5979, 0.3953], ["Sn", "4e", 0.0716, 0.5821, 0.359], ["Sn", "4e", 0.4456, 0.6509, 0.6931]], "relaxed_in": "r²SCAN", "starting_structure": "a calculated one from the Open Quantum Materials Database"}, "ground_state": {"method": "r²SCAN", "program": "our DFT code", "energy_above_hull_meV_per_atom": 6, "magnetic_order": "none"}, "notes_on_the_results": {"notes": ["Within 1.5 eV of the Fermi level the density of states, per eV and atom and averaged over about 0.1 eV, is highest (1.39) at the lower end of that range. Within 1.5 eV of the Fermi level it is lowest (0.36) at +0.20 eV.", "The remaining notes are on the crystal's structure and ground state.", "The crystal lies 6 meV per atom above another structure of this formula, one built by analogy with a form of BaRh₂Ge₂, in space group I4/mmm."]}, "run_times": {"this_property": ["Our DFT code, r²SCAN single point with density of states, 2 runs (20 atoms, 120 k-points, 640-point k-mesh for the density of states): 3.0 to 3.2 min each on 16 vCPUs (Intel Xeon).", "Of these, the runs added for the analysis of the shells (methods run: r²SCAN) used 49 vCPU-minutes.", "Of these, the runs added for the analysis of the Fermi level (methods run: r²SCAN) used 51 vCPU-minutes.", "A calculation may also rest on runs that weren't added for it."]}}